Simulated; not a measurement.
{"formula": "RbH2PO3", "space_group": "P2_1/c", "property": "point defect", "of": {"defect": "S on O's site", "site": ["O", "4e", 0.4497, 0.5149, 0.847]}, "method": {"name": "r²SCAN supercell at one k-point, searched from several starting structures in PBEsol, corrected for its size, and set against HSE06's band edges", "program": "VASP 6.6.1, with our DFT code for the band edges and the permittivity, and pydefect 0.10.1 for the correction"}, "notes": ["An electron that might trap itself beside it wasn't sought. Only the nearest neighbours are listed, so longer bonds may be left out.", "The remaining notes are on the crystal's structure and ground state.", "The gap in r²SCAN is typically 20 to 30% too narrow, by our tests."], "caution": "Some of these results are doubtful; see the notes after them.", "values": {"stable_charges": null, "transition_levels": null, "formation_energy_with_fermi_level_at_valence_band_top_eV": null, "formation_energy_with_fermi_level_in_mid_gap_eV": null}, "structure": {"cell": {"a": 7.547, "b": 8.695, "c": 12.535, "beta": 102.59}, "sites": [["Rb", "4e", 0.0531, 0.0192, 0.2305], ["Rb", "4e", 0.3992, 0.2408, 0.4875], ["H", "4e", 0.1945, 0.5906, 0.0187], ["H", "4e", 0.2676, 0.5916, 0.5487], ["H", "4e", 0.2357, 0.1505, 0.6931], ["H", "4e", 0.3704, 0.6384, 0.2444], ["P", "4e", 0.0719, 0.715, 0.0027], ["P", "4e", 0.4738, 0.5022, 0.2529], ["O", "4e", -0.0008, 0.7368, 0.1036], ["O", "4e", 0.062, 0.1891, 0.604], ["O", "4e", 0.1943, 0.6436, 0.4815], ["O", "4e", 0.3297, 0.1291, 0.7612], ["O", "4e", 0.395, 0.0052, 0.1374], ["O", "4e", 0.4497, 0.5149, 0.847]], "relaxed_in": "r²SCAN", "starting_structure": "a measured one from the Crystallography Open Database"}, "ground_state": {"method": "r²SCAN", "program": "our DFT code", "energy_above_hull_meV_per_atom": 4, "magnetic_order": "none"}, "notes_on_the_results": {"notes": ["Charges from +2 to −2 were calculated, in a supercell of 112 atoms whose images lie 11.5 Å apart. There, at one mean-value k-point, away from Γ, VASP relaxed 20 defect structures with PBEsol, and then, with r²SCAN, the best at each charge that the defect held. A relaxation stops, often at its first step in the second functional, once it is predicted to gain under 4 meV more in the first or 8 meV in the second, and that gain is counted. One that runs out of steps may have up to 50 meV left. The size correction (after Kumagai and Oba) uses a static permittivity of 4.7 to 5.6 by axis. Of three sites it is on the one that is lowest at a charge of 0, by 0.39 and 0.47 eV in PBEsol. Its other charges were started only there, and on another site its levels may differ. Of the six sites that O has, only three were calculated.", "The band edges are HSE06's, by our DFT code, 8.1 eV apart. Aligned by the mean electrostatic potential, HSE06's valence-band top lies 0.77 eV below r²SCAN's, and its conduction-band bottom 0.25 eV above r²SCAN's, whose gap is 7.08 eV with the supercell's settings. Unless it is said below, a deep level stays put while those edges move, so its depth changes by that edge's shift.", "The defect's levels aren't settled, since at a charge of −2 a run didn't finish or didn't settle, and at a charge of +2 the whole cell rearranged. Started from the same rearrangement, the perfect supercell gains nothing that matters in PBEsol, so the rearrangement is the defect's own, and reaches too far for this cell.", "The study goes on without counting those runs of the defect, so none of the numbers below is settled. As the Fermi level rises through the gap, the defect's charge goes from +2 to +1, then 0, then −2. (+2/+1) lies 1.93 eV above the valence-band top and 6.17 eV below the conduction-band bottom. (+1/0) lies 2.05 eV above the valence-band top and 6.05 eV below the conduction-band bottom: its hole traps itself on a single S (one with 1 P and 3 Rb neighbours). That comes from the closed shell's own orbital, counted from the band edge, which avoids the self-interaction that spreads such a carrier. This level moves with that edge, so HSE06's shift is no part of its depth. (0/−2) lies 6.04 eV above the valence-band top and 2.06 eV below the conduction-band bottom. It takes more than one electron at once (negative U), and there the charge −1 lies 0.91 eV higher.", "At a charge of 0, it has 1 P at 1.97 Å, where O had 1 P at 1.50 Å, and lies 0.4 Å off the site. At a charge of +2, it has 1 H at 1.34 Å and 1 P at 2.10 Å, where O had 1 P at 1.50 Å, and lies 1.1 Å off the site, and 2 H atoms have moved 0.9 to 1.0 Å off their sites. At a charge of −2, it has 1 H at 1.35 Å, where O had 1 P at 1.50 Å (of which 1 P is now 3.51 Å away), and lies 1.5 Å off the site, and one H atom has moved 2.7 Å towards the defect's site. At a charge of +1 the defect has the trapped hole. 72% of its orbital is on one S, with 15% on one O nearby. The S's bond to P, of 1.97 Å, lengthens by 0.08 Å, and its 3 bonds to Rb, of 3.15 to 3.24 Å, lengthen by between 0.05 and 0.10 Å. Another bond of 1.52 Å, between one H and one O, shortens by 0.44 Å. Farther out, one H at 3.04 Å moves most, by 0.53 Å.", "Formation energy, not settled: 0.52 eV with the Fermi level in mid-gap (−3.46 eV at the valence-band top and −3.60 eV at the conduction-band bottom), with chemical potentials, counted from the elements at 0 K, of −0.93 eV for S and −3.41 eV for O, in equilibrium with solid PH₃ from our own calculations, solid Rb₂HPO₃ (structure by analogy), solid RbH₂PO₄ from the Materials Project, solid RbPO₃ from the Materials Project and solid Rb₄P₂S₆ from the Materials Project. By these energies the crystal can't form from H₂ and O₂ at 1000 K and 1 bar (−0.71 eV for H and −1.10 eV for O), so, of the growths that its competing phases allow, the one that needs the least of those gases is taken, whether or not it is the best. Where the energy is below zero, the defect would form until it had moved the Fermi level. These energies put the crystal 4 meV per atom above its competing phases of other formulas, which is within the functional's error, so it is taken as level with them, which narrows the chemical potentials' range or fixes them.", "At a charge of +1 the defect can capture an electron from the conduction-band bottom, which frees 6.05 eV. Its luminescence isn't settled, since its levels aren't, so these numbers are only for information. The atoms then move, by 5.3 amu^½ Å in mass-weighted distance, and give 1.30 eV to phonons, so the emission peaks at 4.75 eV. Of that relaxation, 0.41 eV is the correction for the cell's size, mostly for the ions' polarisation beyond it. The motion and its forces are only those within the cell. By the forces that set off that motion, the phonons' mean energy is 76 meV, and so the Huang–Rhys factor is 17. That makes the band 0.74 eV wide at half its height in the cold, and 0.78 eV at 300 K. The two states' parabolas cross 4.4 eV up, which is the classical barrier to capture without light. Any error in HSE06's gap passes into these energies.", "At a charge of +2 and −2 at least one starting structure didn't settle, or rearranged the whole cell, and is left out.", "These further numbers aren't settled. Another state at a charge of +2 isn't counted, since the whole cell rearranged. If it is counted, then by r²SCAN's own states, at +2, +1, 0, −1 and −2, without the trapped one, (+2/0) lies 2.39 eV above the valence-band top."], "on_the_method": {"known_error": "This sort of defect wasn't checked systematically, but donors' levels deeper than 0.1 eV were 0.4 eV from measured ones on average, and anion vacancies' 0.6 eV; formation energies were 0.5 eV off for Schottky and Frenkel pairs, nearly all in halides, and a like calculation of neutral oxygen vacancies was 0.8 eV off."}}, "run_times": {"this_property": ["Our DFT code, r²SCAN single point (56 atoms, 12 k-points): 10 s on 16 vCPUs (AMD EPYC).", "Our DFT code, HSE06 single point with band energies (56 atoms, 12 k-points, bands at 2 k-points): 3.8 min on 32 vCPUs (AMD EPYC).", "Our DFT code, r²SCAN single point with band energies (56 atoms, 24 k-points, bands at 4 k-points): 12 s on 16 vCPUs (AMD EPYC).", "Our DFT code, r²SCAN DFPT Γ-point phonons, permittivity and Born charges with their ground state (56 atoms, 12 k-points, further k-points of its own for the field's response): 2.8 min on 16 vCPUs (AMD EPYC).", "pydefect, finite-size charge corrections, 28 runs: 2 to 7 s each on 4 vCPUs (AMD EPYC), summing to 85 s.", "Its runs, timed or not, include those on the perfect crystal, and any on an element, but not those behind its hull of competing phases."]}}